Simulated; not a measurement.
{"subject": "A step of wet etching: the Si–O bond of Si(C(CH₃)₃)(OH)₂–OSiH₃, attacked in water by HF with H₃O⁺, with 3 further water molecules", "context": "The cluster is a free molecule that stands for one site of a low-k film or a silane's monolayer, with no lattice to hold it. The etchant is met in acidified HF. Clusters and etchants are crossed systematically, so this needn't be a workable etch, and one step's rate isn't a film's etch rate.", "cluster_smiles": "CC(C)(C)[Si:1](O)(O)[O:2][SiH3]", "etchant_smiles": "[FH:3].[OH3+]", "numbered_atoms": "1 is the centre, 2 leaves it, and 3 or an atom like it attacks. Protons on N, O, S and halogens are free to move, so the names are of the starting forms.", "total_charge": 1, "method": {"search": "A learned potential (OrbMol-v2), with a correction for the solvent that we fitted to DFT, searched at random for the complexes, intermediates and saddles, with protons passing directly or by way of the other molecules. It kept only paths on which the named etchant breaks the named bond, though a water may bind the centre too, and which leave the cluster's other bonds whole. So an attack by another of the molecules, on another bond or on a capping group may be faster. Most of that search ran on a quicker network that we taught to copy the potential, which then refined the lowest. All structures are closed shells, so no path by way of radicals, or of the solid's own electrons and holes, was searched.", "structures_and_vibrations": "B3LYP-D4 in PySCF, in a C-PCM continuum of water with SMD's radii (but at least 2 Å for metals), then converged the lowest candidates, followed each saddle downhill to both its ends by relaxations in short steps, and gave the vibrations, by differences of its forces. Its basis is def2-SVP on H to F, and def2-TZVP on heavier atoms without the main groups' f functions, with diffuse functions on N, chalcogens and halogens. Every structure, vibration and energy here is from DFT or beyond. ", "energies": "Final energies are single points by PySCF, in the def2-TZVPD basis with density fitting, in SMD's continuum of water at 25 °C, with SMD18's radii for Br and I and at least 2 Å for each metal. Elements past Kr have def2's scalar-relativistic core potentials, and there is no other relativity, no spin–orbit coupling and no counterpoise correction. The second continuum is C-PCM, with 1.2 times the van der Waals radii (1.32 Å for H, and at least 2.4 Å for metals) and no surface tensions. The values in a vacuum are on the same structures. There most ions with two or more negative charges don't bind their last electrons, which only the basis holds in. CCSD(T) is a composite estimate of its basis limit in a vacuum, with ωB97M-V's solvation energy added: Hartree–Fock in quadruple zeta, MP2's correlation extrapolated from triple and quadruple zeta (both by PySCF), and Psi4's DLPNO-CCSD(T) less its local MP2 in triple zeta, with its normal cut-offs, but for a tight one on pairs and looser ones on triples. The bases are jun-cc-pV(n+d)Z for H, B to F and Al to Cl, cc-pwCVnZ for the d block, and aug-cc-pwCVnZ less its highest diffuse shell for the heavier p block, with core potentials from Cu on. The d block's outer cores and the heavier p block's d shells are correlated, and other cores are frozen. On 14 small reactions of ours, the local approximation was 0.014 eV (0.6% of their mean size) from canonical CCSD(T) on average, and at most 0.04 eV (3%), and bound every complex a little too weakly.", "charges_and_bond_orders": "Charges, Wiberg's bond orders (both in intrinsic atomic orbitals) and frontier levels are ωB97M-V's in SMD. Atoms are numbered by their lines in that point's own structure, and angles are in degrees.", "free_energies": "A free energy adds to each method's energy the zero-point and thermal terms of a rigid rotor and harmonic oscillator, with Grimme's free-rotor entropy for soft modes, at 1 mol/L. Each state is the lowest arrangement that was found for it, with no symmetry number or entropy of conformers, so values are for one bond. Changes of conformer and of hydrogen bonds, the moves of protons away from an intermediate's centre or within the reactants' and products' complexes, and a metal's uptake of water are all taken to be fast.", "barriers_and_rates": "The barrier is the largest rise in free energy along the path, from the separate reactants, their complex, or any intermediate that is reached before that rise's top. B3LYP-D4, with estimated thermal terms, judges which minima off the path are so reached. But where such a minimum seemed deep enough to raise the barrier, and its way in lay within about 30 kJ/mol of that top, ωB97M-V at 25 °C settles it for all methods. Every method's barrier is along the path that is lowest by ωB97M-V, which needn't be its own lowest. Rates are Eyring's, with no tunnelling or recrossing. The continuum is that of pure water at 25 °C at every temperature, which is a rough stand-in for a hot or concentrated bath, and its own entropy is counted in the energy. Bringing molecules together costs a gas's entropy here, so a barrier from the separate reactants probably grows too fast with temperature, by roughly 15 kJ/mol in 100 K, and these rates give no reliable activation energy."}, "known_errors": "These calculations missed their check against measurements, in every method. On 31 measured rates of molecules in water, ωB97M-V's barriers are 13 kJ/mol (17%) off on average, which is over a hundredfold in rate. It orders 49 of 53 clearly different pairs of molecules' rates rightly, but its differences are about as far off as the measured ones are large. Against 19 etch rates of Si, Ge and their compounds, each taken as one site's barrier, it's 27 kJ/mol (30%) off, and orders only 16 of 21 clear pairs rightly, so it doesn't predict selectivities. Its 22 activation energies are 30 kJ/mol (51%) too low on average. No molecule tested an oxidation, fluoride's attack on Si, or any bond of Si or Ge but Si–O, and nothing tested HfO₂, ZrO₂, a low-k film or any III–V compound but AlN. For Si–O bonds, ωB97M-V's barriers are 13 kJ/mol (19%) too high on average for four methylsiloxanes with H₃O⁺ and OH⁻, but 30 (30%) too low against six etch rates of silica. In our own tests, three new searches in place of the one, with an earlier and less thorough way of following them up, moved 102 barriers by 4 kJ/mol (6%) on average, 13 of them by over 10, and by at most 26. Converging and vibrating the structures again in a triple-zeta basis on every atom moved 21 smaller cases' barriers by 1.2 kJ/mol (1.4%) on average, and by at most 4. The forces leave out the grid's response. Adding it, on a finer grid, moved 34 structures' free energies by 0.3 kJ/mol on average (0.4% of a typical barrier), and by at most 3.", "separate_reactants": {"about": "The zero of every level is the cluster alone at 1 mol/L, and the etchant together with its waters at 1 mol/L, each in the continuum. That leaves out the coming together of HF and H₃O⁺ from a dilute bath, whose free energy is +21 kJ/mol by ωB97M-V at 1 mol/L, from three waters round each.", "cluster": {"centre": "Si5", "centre's_charge": 1.82, "centre's_neighbours": [{"atoms": "Si5–O8", "group": "O(Si), which leaves", "length_ang": 1.633, "bond_order": 0.73, "charge": -1.01, "hydrogen_bonds_accepted": 0}, {"atoms": "Si5–C2", "group": "C(C)(C)(C)", "length_ang": 1.872, "bond_order": 0.73, "charge": -0.37, "angle_from_the_leaving_atom": 112}, {"atoms": "Si5–O6", "group": "OH", "length_ang": 1.651, "bond_order": 0.75, "charge": -0.91, "hydrogen_bonds_accepted": 0, "angle_from_the_leaving_atom": 103}, {"atoms": "Si5–O7", "group": "OH", "length_ang": 1.649, "bond_order": 0.76, "charge": -0.91, "hydrogen_bonds_accepted": 0, "angle_from_the_leaving_atom": 111}], "highest_filled_eV": -9.953, "lowest_empty_eV": 0.786}, "etchant_with_its_waters": {"molecules": "HF + H₃O⁺ + 3 H₂O", "highest_filled_eV": -12.274, "imaginary_modes_counted_as_real_per_cm": ["30i"]}}, "mechanism": "associative: the centre takes a new group, and the bond breaks afterwards", "lowest_path_found": [{"point": "the reactants' complex", "molecules": "Si₂C₄H₁₄O₃ + HF + H₃O⁺ + 3 H₂O", "free_energy_at_25_C_kJ_per_mol": {"ωB97M-V": 20.8, "PBE0-D3(BJ)": 18.1, "r²SCAN-D4": 20.8, "LC-ωPBE-D3(BJ)": 24.6, "ωB97M-V in C-PCM": 19.7}, "energy_without_thermal_terms_by_ωB97M-V_kJ_per_mol": -48.9, "centre": "Si5", "centre's_charge": 1.82, "centre's_neighbours": [{"atoms": "Si5–O8", "group": "O(Si), which leaves", "length_ang": 1.628, "bond_order": 0.75, "charge": -1.0, "hydrogen_bonds_accepted": 0}, {"atoms": "Si5–C2", "group": "C(C)(C)(C)", "length_ang": 1.869, "bond_order": 0.75, "charge": -0.37, "angle_from_the_leaving_atom": 112}, {"atoms": "Si5–O6", "group": "OH", "length_ang": 1.665, "bond_order": 0.7, "charge": -0.86, "hydrogen_bonds_accepted": 1, "angle_from_the_leaving_atom": 107}, {"atoms": "Si5–O7", "group": "OH", "length_ang": 1.644, "bond_order": 0.76, "charge": -0.88, "hydrogen_bonds_accepted": 1, "angle_from_the_leaving_atom": 111}]}, {"point": "saddle 1", "what": "Between the two ends of its descents, Si5–F10 forms, H24 moves from O13 to O7, H34 moves from F10 to O12 and H37 moves from O12 to O14.", "unstable_mode_per_cm": "250i", "that_mode_mostly_changes": ["F10–H34", "Si5–F10", "O12–H34", "O13–H24"], "free_energy_at_25_C_kJ_per_mol": {"ωB97M-V": 75.6, "PBE0-D3(BJ)": 79.0, "r²SCAN-D4": 74.4, "LC-ωPBE-D3(BJ)": 80.3, "ωB97M-V in C-PCM": 74.6}, "energy_without_thermal_terms_by_ωB97M-V_kJ_per_mol": 5.1, "centre": "Si5", "centre's_charge": 1.78, "centre's_neighbours": [{"atoms": "Si5–O8", "group": "O(Si), which leaves", "length_ang": 1.619, "bond_order": 0.76, "charge": -0.99, "hydrogen_bonds_accepted": 0}, {"atoms": "Si5–C2", "group": "C(C)(C)(C)", "length_ang": 1.888, "bond_order": 0.77, "charge": -0.35, "angle_from_the_leaving_atom": 120}, {"atoms": "Si5–O6", "group": "OH", "length_ang": 1.656, "bond_order": 0.75, "charge": -0.86, "hydrogen_bonds_accepted": 1, "angle_from_the_leaving_atom": 116}, {"atoms": "Si5–O7", "group": "OH₂", "length_ang": 1.789, "bond_order": 0.5, "charge": -0.71, "hydrogen_bonds_accepted": 0, "angle_from_the_leaving_atom": 93}, {"atoms": "Si5–F10", "group": "F", "length_ang": 2.278, "bond_order": 0.18, "charge": -0.58, "hydrogen_bonds_accepted": 1, "angle_from_the_leaving_atom": 83}], "other_changing_bonds": [{"atoms": "O7–H24", "length_ang": 1.089, "bond_order": 0.54}, {"atoms": "F10–H34", "length_ang": 1.158, "bond_order": 0.39}, {"atoms": "O12–H34", "length_ang": 1.189, "bond_order": 0.43}, {"atoms": "O12–H37", "length_ang": 1.02, "bond_order": 0.67}, {"atoms": "O13–H24", "length_ang": 1.374, "bond_order": 0.28}]}, {"point": "intermediate 1", "what": "an adduct", "molecules": "Si₂C₄H₁₅O₃F + H₃O⁺ + 3 H₂O", "free_energy_at_25_C_kJ_per_mol": {"ωB97M-V": 34.4, "PBE0-D3(BJ)": 43.6, "r²SCAN-D4": 39.6, "LC-ωPBE-D3(BJ)": 43.8, "ωB97M-V in C-PCM": 34.8}, "energy_without_thermal_terms_by_ωB97M-V_kJ_per_mol": -43.9, "centre": "Si5", "centre's_charge": 1.79, "centre's_neighbours": [{"atoms": "Si5–O8", "group": "O(Si), which leaves", "length_ang": 1.658, "bond_order": 0.71, "charge": -1.01, "hydrogen_bonds_accepted": 0}, {"atoms": "Si5–C2", "group": "C(C)(C)(C)", "length_ang": 1.903, "bond_order": 0.74, "charge": -0.35, "angle_from_the_leaving_atom": 120}, {"atoms": "Si5–O6", "group": "OH₂", "length_ang": 1.972, "bond_order": 0.36, "charge": -0.7, "hydrogen_bonds_accepted": 0, "angle_from_the_leaving_atom": 83}, {"atoms": "Si5–O7", "group": "OH", "length_ang": 1.697, "bond_order": 0.67, "charge": -0.83, "hydrogen_bonds_accepted": 1, "angle_from_the_leaving_atom": 119}, {"atoms": "Si5–F10", "group": "F", "length_ang": 1.714, "bond_order": 0.5, "charge": -0.63, "hydrogen_bonds_accepted": 0, "angle_from_the_leaving_atom": 93}]}, {"point": "saddle 2", "what": "Between the two ends of its descents, H35 moves from O13 to O8.", "unstable_mode_per_cm": "324i", "that_mode_mostly_changes": ["O8–H35", "O13–H35"], "free_energy_at_25_C_kJ_per_mol": {"ωB97M-V": 66.1, "PBE0-D3(BJ)": 72.8, "r²SCAN-D4": 67.0, "LC-ωPBE-D3(BJ)": 72.3, "ωB97M-V in C-PCM": 71.5}, "energy_without_thermal_terms_by_ωB97M-V_kJ_per_mol": -11.5, "centre": "Si5", "centre's_charge": 1.81, "centre's_neighbours": [{"atoms": "Si5–O8", "group": "O(Si), which leaves", "length_ang": 1.826, "bond_order": 0.47, "charge": -0.93, "hydrogen_bonds_accepted": 1}, {"atoms": "Si5–C2", "group": "C(C)(C)(C)", "length_ang": 1.903, "bond_order": 0.73, "charge": -0.36, "angle_from_the_leaving_atom": 98}, {"atoms": "Si5–O6", "group": "OH", "length_ang": 1.671, "bond_order": 0.74, "charge": -0.88, "hydrogen_bonds_accepted": 0, "angle_from_the_leaving_atom": 86}, {"atoms": "Si5–O7", "group": "OH₂", "length_ang": 1.774, "bond_order": 0.53, "charge": -0.69, "hydrogen_bonds_accepted": 0, "angle_from_the_leaving_atom": 85}, {"atoms": "Si5–F10", "group": "F", "length_ang": 1.712, "bond_order": 0.51, "charge": -0.64, "hydrogen_bonds_accepted": 0, "angle_from_the_leaving_atom": 165}], "other_changing_bonds": [{"atoms": "O8–H35", "length_ang": 1.282, "bond_order": 0.35}, {"atoms": "O13–H35", "length_ang": 1.146, "bond_order": 0.48}]}, {"point": "intermediate 2", "what": "an adduct", "molecules": "Si₂C₄H₁₆O₃F⁺ + 4 H₂O", "free_energy_at_25_C_kJ_per_mol": {"ωB97M-V": 56.1, "PBE0-D3(BJ)": 66.6, "r²SCAN-D4": 62.6, "LC-ωPBE-D3(BJ)": 65.0, "ωB97M-V in C-PCM": 53.4}, "energy_without_thermal_terms_by_ωB97M-V_kJ_per_mol": -19.0, "centre": "Si5", "centre's_charge": 1.81, "centre's_neighbours": [{"atoms": "Si5–O8", "group": "OH(Si), which leaves", "length_ang": 1.991, "bond_order": 0.33, "charge": -0.83, "hydrogen_bonds_accepted": 0}, {"atoms": "Si5–C2", "group": "C(C)(C)(C)", "length_ang": 1.896, "bond_order": 0.74, "charge": -0.36, "angle_from_the_leaving_atom": 94}, {"atoms": "Si5–O6", "group": "OH", "length_ang": 1.658, "bond_order": 0.75, "charge": -0.88, "hydrogen_bonds_accepted": 0, "angle_from_the_leaving_atom": 81}, {"atoms": "Si5–O7", "group": "OH₂", "length_ang": 1.725, "bond_order": 0.59, "charge": -0.73, "hydrogen_bonds_accepted": 0, "angle_from_the_leaving_atom": 82}, {"atoms": "Si5–F10", "group": "F", "length_ang": 1.682, "bond_order": 0.54, "charge": -0.63, "hydrogen_bonds_accepted": 0, "angle_from_the_leaving_atom": 166}], "imaginary_modes_counted_as_real_per_cm": ["26i"]}, {"point": "saddle 3", "what": "Between the two ends of its descents, H25 moves from O7 to O13.", "unstable_mode_per_cm": "508i", "that_mode_mostly_changes": ["O7–H25", "O13–H25"], "free_energy_at_25_C_kJ_per_mol": {"ωB97M-V": 52.8, "PBE0-D3(BJ)": 61.7, "r²SCAN-D4": 55.8, "LC-ωPBE-D3(BJ)": 59.7, "ωB97M-V in C-PCM": 53.6}, "energy_without_thermal_terms_by_ωB97M-V_kJ_per_mol": -14.7, "note": "By ωB97M-V, with the thermal terms, it lies under a neighbouring minimum, and so is no barrier from that side.", "centre": "Si5", "centre's_charge": 1.8, "centre's_neighbours": [{"atoms": "Si5–O8", "group": "OH(Si), which leaves", "length_ang": 1.988, "bond_order": 0.34, "charge": -0.83, "hydrogen_bonds_accepted": 0}, {"atoms": "Si5–C2", "group": "C(C)(C)(C)", "length_ang": 1.901, "bond_order": 0.74, "charge": -0.36, "angle_from_the_leaving_atom": 94}, {"atoms": "Si5–O6", "group": "OH", "length_ang": 1.662, "bond_order": 0.74, "charge": -0.88, "hydrogen_bonds_accepted": 0, "angle_from_the_leaving_atom": 81}, {"atoms": "Si5–O7", "group": "OH", "length_ang": 1.702, "bond_order": 0.64, "charge": -0.78, "hydrogen_bonds_accepted": 1, "angle_from_the_leaving_atom": 85}, {"atoms": "Si5–F10", "group": "F", "length_ang": 1.704, "bond_order": 0.51, "charge": -0.61, "hydrogen_bonds_accepted": 1, "angle_from_the_leaving_atom": 168}], "other_changing_bonds": [{"atoms": "O7–H25", "length_ang": 1.22, "bond_order": 0.4}, {"atoms": "O13–H25", "length_ang": 1.195, "bond_order": 0.43}]}, {"point": "intermediate 3", "what": "an adduct", "molecules": "Si₂C₄H₁₅O₃F + H₃O⁺ + 3 H₂O", "free_energy_at_25_C_kJ_per_mol": {"ωB97M-V": 50.2, "PBE0-D3(BJ)": 59.3, "r²SCAN-D4": 55.9, "LC-ωPBE-D3(BJ)": 58.1, "ωB97M-V in C-PCM": 50.2}, "energy_without_thermal_terms_by_ωB97M-V_kJ_per_mol": -33.3, "centre": "Si5", "centre's_charge": 1.79, "centre's_neighbours": [{"atoms": "Si5–O8", "group": "OH(Si), which leaves", "length_ang": 2.003, "bond_order": 0.32, "charge": -0.83, "hydrogen_bonds_accepted": 0}, {"atoms": "Si5–C2", "group": "C(C)(C)(C)", "length_ang": 1.901, "bond_order": 0.74, "charge": -0.35, "angle_from_the_leaving_atom": 95}, {"atoms": "Si5–O6", "group": "OH", "length_ang": 1.689, "bond_order": 0.69, "charge": -0.85, "hydrogen_bonds_accepted": 1, "angle_from_the_leaving_atom": 82}, {"atoms": "Si5–O7", "group": "OH", "length_ang": 1.683, "bond_order": 0.7, "charge": -0.86, "hydrogen_bonds_accepted": 1, "angle_from_the_leaving_atom": 80}, {"atoms": "Si5–F10", "group": "F", "length_ang": 1.695, "bond_order": 0.53, "charge": -0.63, "hydrogen_bonds_accepted": 0, "angle_from_the_leaving_atom": 169}]}, {"point": "saddle 4", "what": "Between the two ends of its descents, Si5–O8 breaks.", "unstable_mode_per_cm": "104i", "that_mode_mostly_changes": ["Si5–O8"], "free_energy_at_25_C_kJ_per_mol": {"ωB97M-V": 49.4, "PBE0-D3(BJ)": 59.2, "r²SCAN-D4": 55.2, "LC-ωPBE-D3(BJ)": 60.2, "ωB97M-V in C-PCM": 47.5}, "energy_without_thermal_terms_by_ωB97M-V_kJ_per_mol": -27.2, "note": "By ωB97M-V, with the thermal terms, it lies under a neighbouring minimum, and so is no barrier from that side.", "centre": "Si5", "centre's_charge": 1.82, "centre's_neighbours": [{"atoms": "Si5–O8", "group": "OH(Si), which leaves", "length_ang": 2.396, "bond_order": 0.16, "charge": -0.87, "hydrogen_bonds_accepted": 0}, {"atoms": "Si5–C2", "group": "C(C)(C)(C)", "length_ang": 1.891, "bond_order": 0.76, "charge": -0.35, "angle_from_the_leaving_atom": 92}, {"atoms": "Si5–O6", "group": "OH", "length_ang": 1.669, "bond_order": 0.71, "charge": -0.85, "hydrogen_bonds_accepted": 1, "angle_from_the_leaving_atom": 76}, {"atoms": "Si5–O7", "group": "OH", "length_ang": 1.664, "bond_order": 0.72, "charge": -0.86, "hydrogen_bonds_accepted": 1, "angle_from_the_leaving_atom": 75}, {"atoms": "Si5–F10", "group": "F", "length_ang": 1.656, "bond_order": 0.58, "charge": -0.61, "hydrogen_bonds_accepted": 0, "angle_from_the_leaving_atom": 168}]}, {"point": "the products' complex", "molecules": "SiC₄H₁₁O₂F + SiH₄O + H₃O⁺ + 3 H₂O", "free_energy_at_25_C_kJ_per_mol": {"ωB97M-V": 8.2, "PBE0-D3(BJ)": 8.8, "r²SCAN-D4": 8.8, "LC-ωPBE-D3(BJ)": 16.8, "ωB97M-V in C-PCM": 7.6}, "energy_without_thermal_terms_by_ωB97M-V_kJ_per_mol": -65.2, "centre": "Si5", "centre's_charge": 1.86, "centre's_neighbours": [{"atoms": "Si5–O8", "group": "OH(Si), which leaves", "length_ang": 3.779, "bond_order": 0, "charge": -0.87, "hydrogen_bonds_accepted": 1}, {"atoms": "Si5–C2", "group": "C(C)(C)(C)", "length_ang": 1.865, "bond_order": 0.77, "charge": -0.36}, {"atoms": "Si5–O6", "group": "OH", "length_ang": 1.642, "bond_order": 0.76, "charge": -0.88, "hydrogen_bonds_accepted": 1}, {"atoms": "Si5–O7", "group": "OH", "length_ang": 1.64, "bond_order": 0.77, "charge": -0.89, "hydrogen_bonds_accepted": 1}, {"atoms": "Si5–F10", "group": "F", "length_ang": 1.625, "bond_order": 0.62, "charge": -0.58, "hydrogen_bonds_accepted": 0}], "imaginary_modes_counted_as_real_per_cm": ["27i"]}], "barrier": {"at_25_C_kJ_per_mol": {"ωB97M-V": 75.6, "PBE0-D3(BJ)": 79.0, "r²SCAN-D4": 74.4, "LC-ωPBE-D3(BJ)": 80.3, "ωB97M-V in C-PCM": 74.6}, "range_over_the_methods_kJ_per_mol": 5.9, "that_range_as_percent_of_ωB97M-V's_barrier": 8, "by_ωB97M-V_it_runs": "from the separate reactants to saddle 1", "its_parts_by_ωB97M-V_kJ_per_mol": {"energy_in_a_vacuum": -71.5, "the_continuum": 76.5, "zero_point_energy": 11.4, "thermal_enthalpy": -2.5, "minus_T_times_entropy": 61.6}, "the_same_rise_by_the_structures'_B3LYP-D4_kJ_per_mol": 81.5}, "rates": [{"celsius": 25, "barrier_by_ωB97M-V_kJ_per_mol": 75.6, "log10_of_the_rate_per_second_with_1_mol_per_L_of_etchant_with_its_parts_together": {"ωB97M-V": -0.4, "PBE0-D3(BJ)": -1.1, "r²SCAN-D4": -0.2, "LC-ωPBE-D3(BJ)": -1.3, "ωB97M-V in C-PCM": -0.3}}, {"celsius": 80, "barrier_by_ωB97M-V_kJ_per_mol": 87.1, "log10_of_the_rate_per_second_with_1_mol_per_L_of_etchant_with_its_parts_together": {"ωB97M-V": 0.0, "PBE0-D3(BJ)": -0.5, "r²SCAN-D4": 0.1, "LC-ωPBE-D3(BJ)": -0.7, "ωB97M-V in C-PCM": 0.1}}], "another_path": {"mechanism": "associative: the centre takes a new group, and the bond breaks afterwards", "points": ["the reactants' complex", "saddle 1", "intermediate 1", {"point": "saddle 5", "what": "Between the two ends of its descents, H30 moves from O12 to O8 and H36 moves from O7 to O13.", "unstable_mode_per_cm": "693i", "that_mode_mostly_changes": ["O8–H30", "O12–H30"], "free_energy_at_25_C_kJ_per_mol": {"ωB97M-V": 64.4, "PBE0-D3(BJ)": 71.1, "r²SCAN-D4": 65.7, "LC-ωPBE-D3(BJ)": 68.3, "ωB97M-V in C-PCM": 69.9}, "energy_without_thermal_terms_by_ωB97M-V_kJ_per_mol": 1.2, "centre": "Si5", "centre's_charge": 1.81, "centre's_neighbours": [{"atoms": "Si5–O8", "group": "OH(Si), which leaves", "length_ang": 1.845, "bond_order": 0.45, "charge": -0.9, "hydrogen_bonds_accepted": 0}, {"atoms": "Si5–C2", "group": "C(C)(C)(C)", "length_ang": 1.897, "bond_order": 0.73, "charge": -0.36, "angle_from_the_leaving_atom": 97}, {"atoms": "Si5–O6", "group": "OH", "length_ang": 1.666, "bond_order": 0.74, "charge": -0.88, "hydrogen_bonds_accepted": 0, "angle_from_the_leaving_atom": 86}, {"atoms": "Si5–O7", "group": "OH₂", "length_ang": 1.778, "bond_order": 0.53, "charge": -0.69, "hydrogen_bonds_accepted": 0, "angle_from_the_leaving_atom": 84}, {"atoms": "Si5–F10", "group": "F", "length_ang": 1.708, "bond_order": 0.51, "charge": -0.64, "hydrogen_bonds_accepted": 0, "angle_from_the_leaving_atom": 164}], "other_changing_bonds": [{"atoms": "O7–H36", "length_ang": 1.07, "bond_order": 0.56}, {"atoms": "O8–H30", "length_ang": 1.201, "bond_order": 0.42}, {"atoms": "O12–H30", "length_ang": 1.224, "bond_order": 0.41}, {"atoms": "O13–H36", "length_ang": 1.404, "bond_order": 0.26}]}, "intermediate 3", "saddle 4", "the products' complex"], "barrier_at_25_C_kJ_per_mol": {"ωB97M-V": 75.6, "PBE0-D3(BJ)": 79.0, "r²SCAN-D4": 74.4, "LC-ωPBE-D3(BJ)": 80.3, "ωB97M-V in C-PCM": 74.6}}, "net_reaction": {"about": "That bond's reaction with the neutral reagent, between separate molecules in the continuum with no explicit water, each at 1 mol/L but for water, which is pure. Against eight measured equilibria, ωB97M-V's net reactions are 28 kJ/mol (109%) too favourable for the four in which HF replaces a borate's OH, and 6 (47%) off on average for the rest. Against the NBS tables (Wagman et al., J. Phys. Chem. Ref. Data 11, Suppl. 2, 1982), ωB97M-V in SMD hydrates a lone HF 14 kJ/mol (43%) too weakly, and a water 4 kJ/mol (16%) too strongly, which by itself makes the side with HF too high.", "smiles": "CC(C)(C)[Si](O)(O)O[SiH3] + F >> CC(C)(C)[Si](O)(O)F + O[SiH3]", "free_energy_at_25_C_kJ_per_mol": {"ωB97M-V": -33.7, "PBE0-D3(BJ)": -32.2, "r²SCAN-D4": -37.5, "LC-ωPBE-D3(BJ)": -30.1, "CCSD(T)": -32.5, "ωB97M-V in C-PCM": -29.9}, "energy_without_thermal_terms_by_ωB97M-V_kJ_per_mol": -25.7}, "other_saddles_or_held_points": {"about": "These are the structures' own B3LYP-D4 energies, with no thermal terms, above the reactants' complex. None is on the paths above.", "list": [{"between": ["intermediate 1", "an adduct"], "is_a_saddle": true, "energy_kJ_per_mol": 72.0, "changing_bonds_ang": ["O–H 1.20", "O–H 1.22"]}, {"between": ["intermediate 3", "an adduct"], "is_a_saddle": true, "energy_kJ_per_mol": 73.6, "changing_bonds_ang": ["O–H 1.54", "O–H 1.19", "O–H 1.23", "O–H 1.03"]}, {"between": ["the reactants' complex", "an adduct"], "is_a_saddle": true, "energy_kJ_per_mol": 82.5, "changing_bonds_ang": ["Si–F 2.05", "F–H 1.34", "O–H 1.41", "O–H 1.06", "O–H 1.07"]}]}, "starts_in_the_search": 9226, "series": ["Si(OH)₂R–OSiH₃, in which what changes is the group R on the centre", "Si(C(CH₃)₃)(OH)₂–OSiH₃ with each etchant"], "structures_ang": {"the separate cluster": ["C -1.239 -0.983 0.776", "C 0.163 -0.342 0.846", "C 0.080 0.992 1.616", "C 1.131 -1.299 1.576", "Si 0.799 -0.011 -0.883", "O 2.287 0.704 -0.912", "O 0.829 -1.455 -1.679", "O -0.128 1.066 -1.688", "Si -1.577 1.550 -2.287", "H -1.968 -0.327 0.274", "H -1.616 -1.169 1.797", "H -1.225 -1.946 0.243", "H 1.065 1.478 1.702", "H -0.608 1.703 1.130", "H -0.294 0.812 2.639", "H 2.148 -0.879 1.646", "H 0.775 -1.478 2.606", "H 1.200 -2.275 1.072", "H 3.021 0.239 -0.483", "H 1.187 -1.486 -2.579", "H -2.329 0.385 -2.813", "H -1.330 2.518 -3.381", "H -2.370 2.203 -1.218"], "the reactants' complex": ["C -0.668 2.660 0.562", "C -0.671 1.722 -0.664", "C -0.527 2.557 -1.955", "C -1.997 0.932 -0.708", "Si 0.770 0.537 -0.548", "O 0.737 -0.635 -1.730", "O 0.682 -0.309 0.859", "O 2.199 1.305 -0.676", "Si 3.297 2.444 -0.226", "F -0.181 -3.246 3.204", "O -1.418 -1.450 2.108", "O -2.193 -2.910 -0.108", "O 0.174 -3.070 -0.996", "O 1.627 -2.877 1.158", "H 0.259 3.253 0.627", "H -0.783 2.102 1.504", "H -1.509 3.372 0.488", "H 0.394 3.160 -1.953", "H -1.382 3.250 -2.047", "H -0.517 1.922 -2.856", "H -2.844 1.634 -0.796", "H -2.150 0.337 0.205", "H -2.038 0.249 -1.570", "H 0.910 -0.409 -2.656", "H 1.211 -1.134 0.973", "H 3.374 2.512 1.253", "H 2.895 3.765 -0.762", "H 4.616 2.060 -0.781", "H 1.151 -3.170 1.964", "H -1.963 -0.875 2.669", "H -2.090 -2.345 0.694", "H -0.724 -2.500 2.807", "H -0.814 -3.024 -0.662", "H -2.762 -2.405 -0.711", "H 0.759 -3.127 -0.168", "H 0.382 -2.162 -1.389", "H -0.731 -0.875 1.679", "H 2.521 -3.251 1.206"], "saddle 1": ["C 0.108 -1.154 3.027", "C -0.914 -0.539 2.047", "C -1.733 0.530 2.806", "C -1.891 -1.627 1.550", "Si -0.016 0.222 0.572", "O 1.611 0.518 0.662", "O -0.447 1.955 0.670", "O -0.634 0.063 -0.917", "Si -1.635 -0.582 -2.045", "F 0.813 -1.860 0.160", "O 2.406 1.958 -1.589", "O 1.744 -2.278 -1.953", "O 0.103 3.329 -1.297", "O 2.034 -0.112 -3.348", "H 0.803 -0.393 3.417", "H -0.428 -1.588 3.888", "H 0.700 -1.951 2.557", "H -2.257 0.045 3.647", "H -2.492 1.004 2.167", "H -1.095 1.321 3.232", "H -2.407 -2.076 2.415", "H -2.668 -1.205 0.892", "H -1.374 -2.429 1.006", "H -0.251 2.573 -0.205", "H -0.186 2.459 1.460", "H -3.024 -0.132 -1.790", "H -1.189 -0.101 -3.373", "H -1.579 -2.061 -2.005", "H 2.160 -0.281 0.706", "H 3.273 2.392 -1.572", "H 2.309 1.497 -0.725", "H 2.177 0.667 -2.754", "H 1.176 -2.884 -2.457", "H 1.252 -2.060 -0.892", "H 0.981 2.943 -1.559", "H -0.500 3.163 -2.041", "H 1.832 -1.423 -2.503", "H 1.236 0.096 -3.858"], "intermediate 1": ["C 2.721 -0.514 1.902", "C 1.812 -0.955 0.731", "C 2.520 -0.578 -0.582", "C 1.643 -2.491 0.765", "Si 0.099 -0.176 1.012", "O 0.048 0.707 -0.751", "O -1.294 -0.978 0.471", "O -0.031 1.380 1.569", "Si -0.250 2.089 3.038", "F -0.126 -0.846 2.574", "O -0.214 -0.734 -3.096", "O -3.819 0.965 -1.927", "O -1.860 2.610 -0.932", "O -2.445 -1.165 -1.783", "H 2.871 0.578 1.909", "H 2.313 -0.807 2.879", "H 3.715 -0.983 1.796", "H 1.965 -0.916 -1.469", "H 3.511 -1.065 -0.612", "H 2.680 0.507 -0.672", "H 2.631 -2.977 0.678", "H 1.023 -2.848 -0.073", "H 1.181 -2.838 1.701", "H -0.644 1.418 -0.822", "H -1.679 -1.572 1.134", "H 0.847 1.742 3.975", "H -0.248 3.555 2.815", "H -1.548 1.695 3.638", "H -4.071 1.222 -2.829", "H 0.018 0.183 -1.586", "H 0.392 -1.483 -3.220", "H -0.201 -0.241 -3.933", "H -3.182 1.654 -1.618", "H -3.032 -0.315 -1.889", "H -2.065 2.971 -0.053", "H -1.601 3.378 -1.466", "H -2.004 -1.099 -0.851", "H -1.676 -1.073 -2.422"], "saddle 2": ["C 1.151 -0.555 -2.409", "C 1.521 -0.551 -0.912", "C 0.862 -1.763 -0.218", "C 3.056 -0.692 -0.813", "Si 0.967 1.036 -0.020", "O 1.578 2.523 -0.474", "O -0.245 0.848 1.263", "O -0.462 1.423 -1.088", "Si -0.667 2.804 -2.010", "F 2.076 0.919 1.279", "O -2.787 0.130 1.214", "O 0.118 -0.409 3.433", "O -2.308 -0.133 -1.315", "O -2.249 -1.793 3.066", "H 0.067 -0.588 -2.578", "H 1.547 0.331 -2.931", "H 1.588 -1.446 -2.893", "H 1.191 -2.700 -0.700", "H -0.237 -1.727 -0.277", "H 1.137 -1.824 0.847", "H 3.381 -1.589 -1.370", "H 3.397 -0.798 0.226", "H 3.576 0.175 -1.255", "H 2.378 2.805 -0.007", "H 0.006 0.373 2.149", "H -1.962 2.595 -2.703", "H 0.395 2.955 -3.027", "H -0.771 4.017 -1.171", "H -1.230 0.722 1.130", "H -2.715 -0.592 1.890", "H -3.506 0.716 1.497", "H -2.174 -2.692 2.707", "H 0.886 -1.001 3.416", "H -2.014 -1.023 -1.574", "H -1.401 0.564 -1.239", "H -2.642 -0.185 -0.365", "H -2.838 -1.875 3.834", "H -0.673 -0.998 3.398"], "intermediate 2": ["C 2.224 -0.555 1.506", "C 1.023 0.411 1.564", "C 1.340 1.485 2.629", "C -0.243 -0.363 1.993", "Si 0.658 1.268 -0.087", "O 1.859 2.021 -0.948", "O -0.849 0.923 -0.854", "O 1.271 -0.279 -1.180", "Si 2.447 -0.212 -2.400", "F -0.022 2.692 0.495", "O -1.715 -1.117 -1.973", "O 0.264 -2.690 -0.853", "O -3.118 1.716 -0.061", "O -4.181 -0.744 -0.765", "H 2.020 -1.448 0.900", "H 3.125 -0.067 1.101", "H 2.462 -0.898 2.527", "H 2.213 2.097 2.345", "H 1.581 0.990 3.585", "H 0.493 2.162 2.802", "H -0.075 -0.844 2.972", "H -0.507 -1.153 1.273", "H -1.115 0.303 2.095", "H 1.904 2.985 -0.873", "H -1.723 1.358 -0.514", "H 2.478 -1.598 -2.924", "H 3.766 0.137 -1.841", "H 2.026 0.715 -3.467", "H -2.613 -1.149 -1.567", "H -1.131 0.035 -1.364", "H 0.898 -1.197 -0.996", "H -1.205 -1.868 -1.601", "H 0.735 -3.385 -1.341", "H 0.223 -2.997 0.067", "H -3.627 0.902 -0.295", "H -3.510 2.432 -0.586", "H -4.421 -1.306 -0.010", "H -4.957 -0.765 -1.349"], "saddle 3": ["C 1.993 -0.480 1.432", "C 0.577 0.132 1.446", "C 0.520 1.136 2.621", "C -0.462 -0.984 1.691", "Si 0.113 1.026 -0.167", "O 1.096 2.207 -0.798", "O -1.154 0.377 -1.098", "O 1.284 -0.115 -1.298", "Si 2.501 0.438 -2.339", "F -0.986 2.145 0.498", "O 0.932 -2.715 -1.402", "O -3.422 1.758 1.687", "O -3.510 0.455 -0.572", "O -1.054 -1.488 -2.927", "H 2.082 -1.323 0.735", "H 2.760 0.265 1.165", "H 2.234 -0.859 2.440", "H 0.831 0.627 3.550", "H -0.491 1.536 2.780", "H 1.203 1.987 2.466", "H -1.485 -0.583 1.757", "H -0.243 -1.498 2.643", "H -0.449 -1.741 0.892", "H 0.843 3.122 -0.609", "H -2.342 0.428 -0.822", "H 3.583 1.091 -1.579", "H 1.933 1.321 -3.374", "H 3.011 -0.804 -2.966", "H 0.669 -3.132 -0.565", "H -1.025 -0.314 -1.822", "H 1.164 -1.115 -1.268", "H 1.701 -3.217 -1.715", "H -3.415 1.200 2.481", "H -2.483 1.982 1.522", "H -3.600 0.897 0.335", "H -3.829 -0.459 -0.474", "H -0.385 -2.106 -2.564", "H -0.697 -1.199 -3.781"], "intermediate 3": ["C -2.215 -2.395 -0.817", "C -0.718 -2.016 -0.742", "C -0.284 -1.470 -2.114", "C 0.119 -3.284 -0.455", "Si -0.510 -0.837 0.735", "O 1.038 -0.568 1.355", "O -1.748 0.205 1.197", "O -0.039 0.758 -0.382", "Si -1.084 1.954 -0.959", "F -0.895 -1.969 1.935", "O 2.402 0.979 -1.323", "O 2.348 3.192 0.324", "O 1.548 1.807 2.309", "O -0.901 2.283 2.884", "H -2.582 -2.826 0.128", "H -2.370 -3.148 -1.609", "H -2.842 -1.523 -1.060", "H -0.404 -2.263 -2.872", "H -0.895 -0.616 -2.440", "H 0.771 -1.159 -2.123", "H -0.186 -3.783 0.475", "H 1.194 -3.052 -0.383", "H -0.010 -4.005 -1.282", "H 1.307 -1.225 2.017", "H -2.442 -0.215 1.729", "H -2.318 1.325 -1.463", "H -1.377 2.940 0.099", "H -0.343 2.601 -2.065", "H 0.896 0.772 -0.755", "H 1.881 2.406 1.535", "H 3.003 0.266 -1.052", "H 2.466 1.020 -2.291", "H 2.510 2.497 -0.355", "H 3.203 3.627 0.468", "H 0.595 2.101 2.566", "H 1.432 0.875 1.927", "H -1.234 3.137 2.564", "H -1.312 1.607 2.296"], "saddle 4": ["C -2.242 -2.385 -0.866", "C -0.736 -2.063 -0.714", "C -0.224 -1.456 -2.031", "C 0.047 -3.377 -0.464", "Si -0.554 -1.016 0.850", "O 0.987 -0.663 1.387", "O -1.700 0.128 1.229", "O 0.055 0.927 -0.413", "Si -1.003 2.073 -0.986", "F -0.955 -2.135 2.004", "O 2.578 1.082 -1.360", "O 2.600 3.121 0.494", "O 1.554 1.716 2.342", "O -0.889 2.247 2.867", "H -2.662 -2.856 0.037", "H -2.386 -3.087 -1.705", "H -2.828 -1.478 -1.083", "H -0.322 -2.211 -2.830", "H -0.803 -0.575 -2.336", "H 0.836 -1.168 -1.971", "H -0.317 -3.920 0.420", "H 1.125 -3.189 -0.332", "H -0.071 -4.040 -1.338", "H 1.345 -1.306 2.022", "H -2.479 -0.218 1.693", "H -2.224 1.420 -1.506", "H -1.368 3.028 0.084", "H -0.325 2.806 -2.085", "H 0.970 0.914 -0.792", "H 2.019 3.833 0.182", "H 3.168 0.341 -1.144", "H 2.676 1.219 -2.316", "H 2.661 2.483 -0.256", "H 1.948 2.323 1.602", "H 0.604 2.041 2.575", "H 1.411 0.802 1.938", "H -1.214 3.090 2.511", "H -1.283 1.552 2.288"], "the products' complex": ["C 2.186 0.743 2.598", "C 0.864 0.079 2.153", "C -0.052 -0.126 3.380", "C 1.175 -1.288 1.505", "Si 0.004 1.175 0.914", "O 0.790 1.186 -0.528", "O -1.570 0.754 0.725", "O 0.685 -1.003 -2.098", "Si 1.940 -2.022 -2.495", "F 0.004 2.713 1.439", "O -2.374 -1.875 0.312", "O -2.468 1.309 -1.803", "O -1.878 -1.202 -2.100", "O -0.239 2.746 -2.475", "H 2.010 1.704 3.108", "H 2.712 0.079 3.305", "H 2.861 0.926 1.747", "H 0.472 -0.743 4.130", "H -0.985 -0.644 3.110", "H -0.318 0.829 3.861", "H 1.890 -1.188 0.675", "H 0.270 -1.783 1.120", "H 1.629 -1.956 2.257", "H 0.493 1.823 -1.232", "H -2.018 1.030 -0.113", "H 2.296 -2.897 -1.353", "H 3.128 -1.231 -2.896", "H 1.449 -2.840 -3.627", "H -2.119 -1.560 -1.160", "H -3.315 -2.005 0.510", "H 0.827 -0.228 -1.492", "H -2.142 -0.995 0.687", "H -3.324 1.674 -2.075", "H -1.768 1.903 -2.169", "H -0.859 -1.188 -2.147", "H -2.163 -0.226 -2.088", "H -0.246 3.706 -2.331", "H 0.153 2.620 -3.355"], "saddle 5": ["C -2.250 2.648 -0.023", "C -1.332 1.419 -0.205", "C -2.136 0.174 0.220", "C -0.933 1.308 -1.692", "Si 0.248 1.638 0.822", "O 0.173 1.757 2.482", "O 1.798 1.602 -0.049", "O 0.592 -0.153 1.102", "Si 0.831 -0.845 2.618", "F 0.395 3.330 0.635", "O -1.197 -2.126 -2.391", "O 0.806 -1.763 -0.696", "O 3.072 -0.262 -1.057", "O 1.244 -4.227 0.159", "H -1.785 3.572 -0.392", "H -3.187 2.492 -0.586", "H -2.522 2.803 1.034", "H -2.393 0.203 1.291", "H -3.084 0.139 -0.347", "H -1.602 -0.764 0.029", "H -0.263 0.456 -1.880", "H -1.834 1.167 -2.316", "H -0.424 2.219 -2.044", "H 0.149 2.654 2.846", "H 2.092 2.437 -0.450", "H 1.154 -2.260 2.313", "H -0.393 -0.807 3.442", "H 1.981 -0.238 3.318", "H 0.979 -2.689 -0.347", "H 0.647 -0.940 0.196", "H -0.942 -1.915 -3.303", "H -1.928 -1.518 -2.195", "H 3.781 -0.594 -0.482", "H 0.036 -1.833 -1.337", "H 2.400 -0.980 -1.099", "H 2.357 0.777 -0.439", "H 1.468 -4.236 1.104", "H 2.002 -4.645 -0.280"]}, "run_times": ["search by a learned potential (OrbMol-v2) plus a model of solvation (38 atoms): 797 s on 32 vCPUs (Intel Xeon).", "convergence of saddles, with the descents to their ends, by B3LYP-D4 in C-PCM water, in PySCF, 8 runs (38 atoms): 436 to 1,705 s each on 16 vCPUs (AMD EPYC, Intel Xeon).", "relaxation of the lowest candidates by B3LYP-D4 in C-PCM water, in PySCF, 6 runs (38 atoms): 72 to 1,098 s each on 16 vCPUs (AMD EPYC, Intel Xeon).", "vibrations by B3LYP-D4 in C-PCM water, in PySCF, 10 runs (38 atoms): 1,094 to 1,525 s each on 32 vCPUs (AMD EPYC, Intel Xeon).", "def2-TZVPD single points in PySCF, in four functionals in SMD water, and in ωB97M-V also in C-PCM and a vacuum, 12 runs (38 atoms): 989 to 1,473 s each on 8 vCPUs (AMD EPYC, Intel Xeon).", "search by a learned potential (OrbMol-v2) plus a model of solvation, 3 runs (15 to 23 atoms): 190 to 444 s each on 16 vCPUs (AMD EPYC).", "relaxation of the lowest candidates by B3LYP-D4 in C-PCM water, in PySCF (23 atoms): 239 s on 8 vCPUs (AMD EPYC).", "vibrations by B3LYP-D4 in C-PCM water, in PySCF, 2 runs (19 to 23 atoms): 130 to 522 s each on 16 vCPUs (AMD EPYC).", "relaxation of the lowest candidates by B3LYP-D4 in C-PCM water, in PySCF, 4 runs (2 to 19 atoms): 12 to 179 s each on 4 vCPUs (AMD EPYC, Intel Xeon).", "vibrations by B3LYP-D4 in C-PCM water, in PySCF, 3 runs (2 to 15 atoms): 7 to 311 s each on 4 vCPUs (AMD EPYC).", "search by a learned potential (OrbMol-v2) plus a model of solvation, 2 runs (2 to 6 atoms): 11 to 18 s each on 4 vCPUs (AMD EPYC).", "def2-TZVPD single points in PySCF, in four functionals in SMD water, and in ωB97M-V also in C-PCM and a vacuum, 5 runs (2 to 23 atoms): 11 to 569 s each on 4 vCPUs (AMD EPYC, Intel Xeon)."]}